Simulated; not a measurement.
{"molecule": "Si(OMe)3(OAc)", "what": "The cross section and rate for the ionisation of (acetato)trimethoxysilane by electrons, with its polarisability, in the gas", "formula": "C5H12O5Si", "ligands": {"OMe": "methoxo", "OAc": "acetato"}, "about": "Each species is calculated as one molecule in vacuum, in its lowest form found. Molecules are chosen to fill series, and some have never been made.", "series": ["The ions of Si(OAc)X3, in the gas", "The ions of Si(OMe)3X, in the gas"], "method": {"structure": "The lowest form found of the neutral, a singlet, from starts that the learned potential OrbMol-v2 proposed. It was relaxed in ωB97X-D3(BJ), in PySCF.", "cross_section": "The binary-encounter-Bethe (BEB) model of Kim and Rudd (Phys. Rev. A 50, 3954), a formula with no fitted constant, on the binding and kinetic energies of Hartree–Fock orbitals from PySCF 2.15.1. Those are in def2-TZVP. The level with the largest share (57%) of the orbital that ωB97X-D3(BJ)'s ion lacks is moved to ωB97M-V's vertical ionisation energy, as is any that lies above that, and the others keep Hartree–Fock's energies, which are often too deep. The rates depend strongly on those levels, so they're rougher than the peak. It's the total over all the ions that a collision gives, but leaves out excitation followed by autoionisation. Orbitals of like energies are listed together. Atoms beyond Ne have that basis uncontracted, and SBKJC core potentials, after Huo and Kim (Chem. Phys. Lett. 319, 576). Ionisation from those cores is left out.", "on_G₀W₀'s_levels": "The same sum, on ωB97X-D3(BJ)'s orbitals in that basis, with their binding energies from PySCF's G₀W₀ (density-fitted, by analytic continuation), and with no level moved. Each estimates a band of the photoelectron spectrum, without spin–orbit coupling, though beyond about 20 eV a real band often breaks up into satellites. Levels that DFT puts deeper than 40 eV only keep DFT's energies, and are marked so. A level's make-up is Löwdin's, in the free atoms' orbitals.", "dipole_and_polarisability": "ωB97M-V without its VV10 term, in PySCF, with all electrons in x2c-TZVPPall and diffuse functions. The polarisability is the electronic part alone, from the dipole in small static fields."}, "checks_against_measurements": ["On 13 measured peak cross sections of main-group molecules (etchants, CO2 and halides of Si, Ga, Ge and Sn), BEB on Hartree–Fock's levels is off by a mean of 1.54 Å² (20.6%), and it misses the limits that were set beforehand (20% in values, 50% in their differences, and 85% of those with the right sign). Its mean signed error is -9.8%, and its largest is 3.71 Å². Its differences between related molecules are 38% off, and 10 of the 11 that are clearly not zero have the right sign. On those 13, BEB on G₀W₀'s levels is off by 22.7%, and misses the limits too. On 7 more (alcohols, oxides of nitrogen and C2H2), which are too few to judge, the two are off by 12.5% and 20.6%, or 16.1% and 19.5% with a rough value for SiMe4.", "The rates, and the cross sections away from the peak, aren't checked.", "On 240 measured photoelectron bands up to 20 eV, of 50 small closed-shell molecules with no metal (matched in order), G₀W₀ is off by a mean of 0.24 eV (1.6%) and at most 1.0 eV, which passes the limit of 3% that was set beforehand. On 58 measured first bands of closed shells, many with heavy atoms, G₀W₀ is off by a mean of 0.15 eV (1.3%) and at most 0.5 eV, which passes the limit of 3% that was set beforehand. Radicals' aren't checked.", "On 16 measured polarisabilities (of hydrides, halides, three metallocenes and OsO4), ωB97M-V is off by a mean of 0.31 Å³ (3.6%), which passes the limit of 6% that was set beforehand, as do its trends. It had no case like this one, so this counts as unchecked."], "vertical_ionisation_energy_eV": {"ωB97M-V": 10.37, "PBE0-D3(BJ)": 9.8, "r²SCAN-D4": 9.29, "B2GP-PLYP-D3(BJ)": 10.48}, "Hartree–Fock_orbitals_[binding_eV,kinetic_eV,electrons]": [[12.3, 57.1, 2], [12.4, 56.8, 4, "moved to the ionisation energy"], [12.8, 51.4, 4], [13.2, 51.2, 4], [13.6, 46.0, 2], [14.9, 51.6, 2], [15.2, 37.7, 2], [15.6, 36.8, 2], [16.3, 40.7, 4], [16.7, 41.7, 4], [17.1, 39.0, 4], [17.8, 41.2, 4], [18.4, 42.3, 2], [18.8, 49.8, 4], [19.6, 49.8, 2], [22.3, 51.6, 2], [25.1, 42.0, 4], [25.6, 39.9, 2], [27.8, 39.2, 2], [36.6, 72.6, 6], [37.5, 66.6, 2], [39.6, 67.2, 2], [307.3, 436.0, 10], [559.4, 794.4, 10]], "BEB_cross_section_Å²": {"12 eV": 0.274, "15 eV": 1.43, "20 eV": 5.11, "30 eV": 12.1, "50 eV": 18.9, "70 eV": 21.1, "100 eV": 21.4, "200 eV": 18.0, "500 eV": 11.0, "1000 eV": 6.78}, "its_peak": {"eV": 88, "Å²": 21.5}, "BEB_rate_coefficient_for_Maxwellian_electrons_m³_per_s": {"kT = 2 eV": {"value": 2.3e-16, "with_the_methods'_highest_and_lowest_ionisation_energies": [2.2e-16, 3.6e-16]}, "kT = 3 eV": {"value": 2.3e-15, "with_the_methods'_highest_and_lowest_ionisation_energies": [2.3e-15, 3e-15]}, "kT = 5 eV": {"value": 1.9e-14, "with_the_methods'_highest_and_lowest_ionisation_energies": [1.8e-14, 2.1e-14]}, "kT = 10 eV": {"value": 1.2e-13, "with_the_methods'_highest_and_lowest_ionisation_energies": [1.2e-13, 1.2e-13]}}, "on_G₀W₀'s_levels": {"G₀W₀_levels_[binding_eV,kinetic_eV,electrons,make-up]": [[10.7, 65.2, 2, "85% O 2p"], [11.1, 58.4, 4, "75% O 2p"], [11.5, 54.9, 2, "70% O 2p"], [11.8, 54.3, 4, "64% O 2p"], [12.2, 55.4, 2, "70% O 2p"], [12.5, 51.5, 2, "64% O 2p"], [13.4, 54.8, 2, "57% O 2p, 22% C 2p"], [14.0, 38.6, 2, "42% C 2p, 30% O 2p"], [14.7, 36.7, 2, "48% C 2p, 30% H 1s"], [15.2, 38.2, 4, "46% C 2p, 28% O 2p"], [15.6, 40.1, 4, "42% C 2p, 34% O 2p"], [15.8, 37.2, 4, "44% C 2p, 32% O 2p"], [16.3, 38.7, 2, "43% C 2p, 38% O 2p"], [16.3, 46.6, 2, "47% O 2p, 35% C 2p"], [16.6, 55.2, 2, "58% O 2p"], [17.0, 42.4, 4, "42% O 2p, 34% C 2p"], [17.8, 46.8, 2, "45% O 2p, 23% C 2p"], [20.1, 51.5, 2, "44% O 2p"], [22.5, 44.1, 4, "38% C 2s, 30% H 1s"], [23.0, 40.9, 2, "37% C 2s, 26% H 1s"], [24.4, 40.1, 2, "46% C 2s, 22% H 1s"], [31.1, 73.3, 6, "67% O 2s"], [32.0, 66.1, 2, "62% O 2s"], [33.6, 67.1, 2, "56% O 2s, 23% C 2s"], [281.2, 435.6, 10, "99% C 1s", "DFT's"], [523.0, 793.8, 10, "100% O 1s", "DFT's"]], "BEB_cross_section_Å²": {"12 eV": 0.274, "15 eV": 1.98, "20 eV": 6.73, "30 eV": 14.6, "50 eV": 21.9, "70 eV": 24.1, "100 eV": 24.2, "200 eV": 20.0, "500 eV": 12.2, "1000 eV": 7.47}, "its_peak": {"eV": 84, "Å²": 24.4}, "BEB_rate_coefficient_for_Maxwellian_electrons_m³_per_s": {"kT = 2 eV": 2.9e-16, "kT = 3 eV": 3e-15, "kT = 5 eV": 2.4e-14, "kT = 10 eV": 1.4e-13}, "agreement": "Its first level, at 10.74 eV, is 4% above ωB97M-V's vertical ionisation energy. Its peak is 13% above that on Hartree–Fock's levels, and its rate at kT = 3 eV is 31% above theirs."}, "in_ωB97M-V": {"dipole_moment_D": 1.33, "mean_polarisability_Å³": 15.0}, "atoms_in_ωB97X-D3(BJ)_Å": "Si 0.000 0.000 0.000; C -1.678 -0.833 -1.881; O -1.298 -0.827 -0.513; H -2.558 -1.485 -1.990; H -1.941 0.182 -2.222; H -0.868 -1.222 -2.521; C 0.921 2.489 -0.557; O -0.137 1.542 -0.453; H 1.882 1.992 -0.759; H 1.011 3.059 0.379; H 0.683 3.176 -1.383; C 1.992 -1.790 -0.110; O 1.402 -0.588 -0.575; H 2.812 -2.060 -0.792; H 1.263 -2.618 -0.088; H 2.409 -1.654 0.902; O -0.115 -0.254 1.653; C 0.750 0.322 2.511; C 0.452 -0.028 3.945; O 1.655 1.033 2.142; H 1.187 0.443 4.608; H 0.470 -1.121 4.069; H -0.563 0.313 4.198", "run_times": ["ωB97X-D3(BJ) relaxations of a neutral species, with its vibrations, and its single points in four functionals and with spin–orbit coupling, and its ions at that structure, its Hartree–Fock orbitals and its dipole in small fields, in PySCF (23 atoms): 1,005 s on 16 vCPUs (Intel Xeon).", "ωB97X-D3(BJ) single points of a neutral and its cation, with the neutral's Hartree–Fock orbitals and G0W0 levels, in PySCF (23 atoms): 331 s on 16 vCPUs (Intel Xeon)."]}